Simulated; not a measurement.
{"formula": "CoNiPd6", "space_group": "P4/mmm", "property": "optical response and colour of a metal", "method": {"name": "r²SCAN", "program": "dft", "known_error": "In our tests on 21 metals, its reflectance near 633 nm missed the measured one by 4 percentage points in the median, but by 19 to 28 in copper, TiN and AuAl₂, and in an earlier test by 38 in VN."}, "notes": ["The spectrum is that of independent particles, without local fields or spin–orbit coupling. The free electrons' damping isn't calculated, but taken as 0.1 eV. The transitions between bands are smeared by 0.1 eV, and their lifetimes, which would smooth peaks and dips, are left out.", "A reflectance is a flat surface's at normal incidence, and the colour is that of its mirror reflection in daylight. They and ε are means over polarisations. The film is free-standing and has that mean ε, and the sunlight is AM1.5G. The sphere is far smaller than the wavelength, and a value for a range is a mean over photon energy.", "These are the figures of the magnetic order that is given, and can change much with that order. The plasma energy and colour can be far off if the moments are false.", "The lowest plasmon is taken as the first energy at which ε₁ rises through zero with an ε₂ under 2, or under 5 if that zero is sharp. The strongest peak of energy loss can lie far higher.", "The remaining notes are on the crystal's structure and ground state.", "r²SCAN puts the magnetic metals Cr, Fe and Co too low in energy beside many of their compounds, so one that has been made can seem unstable, most of all where that element is among its competing phases.", "r²SCAN can give a metal moments that are too large, or that the real one lacks, and can choose the wrong order."], "values": {"unscreened_plasma_energy_of_free_electrons_eV": 5.95, "least_unscreened_plasma_energy_over_polarisations_eV": 5.84, "polarisation_of_plasmon_and_onset": "none, as they are those of the mean ε", "lowest_plasmon_eV": 7.72, "interband_onset_eV": null, "reflectance_percent": {"450 nm": 64, "550 nm": 68, "633 nm": 71, "650 nm": 72}, "permittivity_at_633_nm": {"ε1": -16, "ε2": 21}, "interband_ε2": {"0.5 eV": 82, "0.75 eV": 48, "1 eV": 44, "1.25 eV": 36, "1.5 eV": 29, "2 eV": 19, "3 eV": 11, "5 eV": 5.1}, "plasmonic_quality_−ε1/ε2_at_633_nm": 0.77, "colour_CIELAB": {"L*": 86, "a*": 1, "b*": 4, "C*": 4}, "sunlight_absorbed_by_an_opaque_piece_percent": 27, "daylight_through_a_10_nm_film_percent": 22, "width_of_hyperbolic_range_eV": 0.0, "absorption_of_a_small_sphere_in_water_um2_per_um3": {"400 to 700 nm": 15, "700 to 1350 nm": 3.3}, "mean_interband_ε2_from_800_to_2500_nm": 44}, "structure": {"cell": {"a": 3.838, "c": 7.674}, "sites": [["Co", "1a", 0, 0, 0], ["Ni", "1b", 0, 0, 0.5], ["Pd", "1c", 0.5, 0.5, 0], ["Pd", "1d", 0.5, 0.5, 0.5], ["Pd", "4i", 0, 0.5, 0.2508]], "relaxed_in": "r²SCAN", "starting_structure": "a calculated one from the Alexandria database"}, "ground_state": {"method": "r²SCAN", "program": "dft", "energy_above_hull_meV_per_atom": 41, "magnetic_order": "ferromagnetic"}, "notes_on_the_results": {"notes": ["The free electrons' plasma energy is 5.95 eV (6.0 across c and 5.8 along c). With the transitions between bands, the lowest plasmon lies at 7.72 eV, where the mean ε₁ rises through zero and ε₂, with the free electrons' part, is 1.8. By axis, the lowest plasmons are: 7.72 eV across c and 7.71 eV along c.", "The mean ε₂ of the transitions between bands is already over 1 at 0.3 eV, the lowest energy that is looked at, so no onset is given. A clear window, in which it stays under 1 just above the plasmon, is looked for only where the plasmon lies under 5 eV.", "The absorption of a small sphere of it in water has no strong, clear peak between 0.5 and 5 eV, but rises to 98 μm² per μm³ by 5 eV. The sphere's plasmon needs ε₁ near −3.5 and a small ε₂."]}, "run_times": {"this_property": ["r²SCAN single point with independent-particle optics (8 atoms, 800 k-points, 400-point k-mesh for the optics, 152 bands, k·p interpolation between the k-points, spin-polarised): 3.6 min on 4 vCPUs (AMD EPYC)."]}}